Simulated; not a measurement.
{"formula": "Mn2CoNi", "space_group": "P4/mmm", "property": "relaxed structure and formation energy", "method": {"name": "r²SCAN", "program": "dft", "known_error": "On magnetic metals in our tests, it missed measured formation enthalpies by 0.08 eV per atom and volumes by 2% on average. Its competing phases and elements may have used any of our builds. Put on one zero, their energies agreed within 0.13 meV per atom in nine of ten, but about one magnetic run in fifty ended in another state."}, "notes": ["A learned potential took the relaxation's first steps, and DFT finished it. No distortion of lower symmetry was looked for, except any that an order of spins or orbitals brings, so the crystal may be unstable against one.", "The hull is built from a list of measured and predicted phases of these elements, in the same method. Most of those were relaxed by a learned potential and then loosely by DFT, which in a few left the potential's cell as it was.", "In our tests the cohesive energies of 22 transition metals missed by 0.4 eV per atom on average, and a compound carries its elements' errors in proportion.", "The states at the Fermi level are averaged over about 0.1 eV.", "Our list of phases has no other structure of this formula, so none was compared.", "r²SCAN puts the magnetic metals Cr, Fe and Co too low in energy beside many of their compounds, so one that has been made can seem unstable, most of all where that element is among its competing phases. In our tests, the formation energies of CoSb, Co₂P, Zr₂Co, HfCo₂, FeGe, FeSi and Cr₃Si lay about 0.1 to 0.2 eV per atom above measured ones, but those of Pt's alloys with Cr or Fe (CrPt₃, FePt, FePt₃ and Fe₃Pt) lay about as far below.", "r²SCAN can give a metal moments that are too large, or that the real one lacks, and can choose the wrong order.", "r²SCAN's large moments on Mn made several metals' volumes over 5% too large in our tests."], "structure": {"cell": {"a": 2.879, "c": 5.778}, "sites": [["Mn", "2g", 0, 0, 0.2436], ["Co", "1c", 0.5, 0.5, 0], ["Ni", "1d", 0.5, 0.5, 0.5]], "relaxed_in": "r²SCAN", "before_relaxation": {"source": "a calculated one from the Alexandria database", "space_group": "P4/mmm", "cell": {"a": 2.902, "c": 5.75}, "sites": [["Mn", "2g", 0, 0, 0.2456], ["Co", "1c", 0.5, 0.5, 0], ["Ni", "1d", 0.5, 0.5, 0.5]]}}, "values": {"formation_energy_eV_per_atom": -0.24, "energy_above_hull_meV_per_atom": 23, "cohesive_energy_eV_per_atom": 4.2, "band_gap_eV": 0.0, "states_at_fermi_level_per_eV_per_atom": 0.48, "unenhanced_sommerfeld_coefficient_mJ_per_K2_per_mol_of_atoms": 1.14, "density_g_per_cm3": 7.89, "volume_Å3_per_atom": 11.97, "magnetic_order": "ferromagnetic", "kind_of_order_is_decided_in_this_method": true, "net_moment_μB_per_formula_unit": 9.04, "dimensions_of_bonding": 3, "is_polar": false, "nearest_neighbours_Å": {"Mn–Co": 2.47, "Mn–Ni": 2.52}, "neighbours": {"Mn": "4 Co at 2.47 Å, 4 Ni at 2.52 Å and 6 Mn (1 at 2.81, 4 at 2.88 and 1 at 2.96 Å)", "Co": "8 Mn at 2.47 Å, 4 Co at 2.88 Å and 2 Ni at 2.89 Å", "Ni": "8 Mn at 2.52 Å, 4 Ni at 2.88 Å and 2 Co at 2.89 Å"}, "lowest_mixture_of_other_formulas": [{"formula": "Mn8Co3Ni5", "space_group": "Pm-3m", "share_of_atoms": 0.8, "formation_energy_eV_per_atom": -0.282, "structure_is_from": "our own calculations"}, {"formula": "MnCo2", "space_group": "Cmmm", "share_of_atoms": 0.1, "formation_energy_eV_per_atom": -0.151, "structure_is_from": "our own calculations"}, {"formula": "Mn2Co", "space_group": "I4/mmm", "share_of_atoms": 0.1, "formation_energy_eV_per_atom": -0.227, "structure_is_from": "our own calculations"}], "energy_above_that_mixture_meV_per_atom": 23}, "notes_on_the_results": {"notes": ["The formation energy is relative to antiferromagnetic δ-Mn (lower in r²SCAN than its usual form), ferromagnetic fcc Co (lower in r²SCAN than its usual form) and ferromagnetic fcc Ni."]}, "run_times": {"relaxation_and_ground_state": ["The learned potential PET-OMat, first guess at the structure, which DFT may not use (4 atoms): 9 s on 4 vCPUs (AMD EPYC).", "r²SCAN single point, 18 runs (spin-polarised): from 4 s (4 atoms, 192 k-points) to 2.0 min (8 atoms, 864 k-points) on 4 vCPUs, summing to 6.9 min.", "r²SCAN single point (8 atoms, 400 k-points, spin-polarised, light settings): 12 s on 16 vCPUs (Intel Xeon).", "r²SCAN relaxation (4 atoms, 810 k-points, spin-polarised, 5 steps): 24 s on 4 vCPUs (Intel Xeon).", "r²SCAN relaxation, 4 runs (spin-polarised): from 8 s (4 atoms, 4,096 k-points, 4 steps) to 44 s (8 atoms, 400 k-points, 10 steps) on 16 vCPUs, summing to 93 s.", "r²SCAN single point with band energies (4 atoms, 4,096 k-points, bands at 369 k-points, spin-polarised): 21 s on 16 vCPUs (Intel Xeon).", "r²SCAN single point with band energies, 2 runs (4 atoms, 4,096 k-points, spin-polarised): 69 s (bands at 7 k-points) and 69 s (bands at 3 k-points) on 4 vCPUs (Intel Xeon).", "Together these used 72 vCPU-minutes."]}}